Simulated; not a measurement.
{"formula": "YRh3P", "space_group": "I4mm", "property": "electric field gradients and quadrupole couplings", "method": {"name": "r²SCAN", "program": "dft", "known_error": "In our tests on 74 crystals, 83 quadrupole couplings of various elements lay typically 10% from the measured ones, and within 25% four times in five, though small ones can be far off."}, "notes": ["The gradients are for atoms at rest. Vzz is the tensor's principal value of largest size. A site's number counts its element's sites in the structure's order."], "caution": "Some of these results are doubtful; see the notes after them.", "structure": {"cell": {"a": 3.968, "c": 10.38}, "sites": [["Y", "2a", 0, 0, 0], ["Rh", "2a", 0, 0, 0.4207], ["Rh", "4b", 0, 0.5, 0.2437], ["P", "2a", 0, 0, 0.6319]], "relaxed_in": "r²SCAN", "starting_structure": "a calculated one from the Alexandria database"}, "values": {"sites": {"Y": {"Vzz_1e21_V_per_m2": 2.52, "asymmetry": 0.0}, "Rh1": {"Vzz_1e21_V_per_m2": -3.02, "asymmetry": 0.0}, "Rh2": {"Vzz_1e21_V_per_m2": -3.7, "asymmetry": 0.8}, "P": {"Vzz_1e21_V_per_m2": -4.18, "asymmetry": 0.0, "Vzz_axis": "along c (towards a neighbouring Rh)"}}}, "ground_state": {"method": "r²SCAN", "program": "dft", "energy_above_hull_meV_per_atom": 15, "magnetic_order": "none"}, "notes_on_the_results": {"notes": ["By Löwdin's projections, P's p orbital along the axis of Vzz holds 1.20 electrons, and the two across it 1.13 each on average. These counts move charge from anions to cations, so they compare only between sites with like neighbours, and to about 0.03 electron. In our tests an imbalance of under 0.2 electron followed the gradient poorly.", "At Y, Rh1 and Rh2, a coarser mesh of k-points may change the gradient by up to a quarter, or by 0.04 × 10²¹ V/m² where it is small.", "Where the asymmetry is near 1, Vzz's sign and axis say little."]}, "run_times": {"this_property": ["r²SCAN single point with electric field gradients, 2 runs (5 atoms): 34 s (2,304 k-points) and 62 s (5,400 k-points) on 4 vCPUs (AMD EPYC).", "r²SCAN single point (5 atoms, 1,125 k-points): 26 s on 4 vCPUs (AMD EPYC).", "Together these used 8.1 vCPU-minutes."]}}